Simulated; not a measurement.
{"formula": "PbHS", "space_group": "P2_1/c", "property": "relaxed structure and formation energy", "method": {"name": "r²SCAN+rVV10", "program": "dft", "known_error": "On layered crystals in our tests, it missed measured formation enthalpies by 0.08 eV per atom and volumes by 1.9% on average. Its competing phases and elements may have used any of our builds. Put on one zero, their energies agreed within 0.13 meV per atom in nine of ten, but about one magnetic run in fifty ended in another state."}, "notes": ["A learned potential took the relaxation's first steps, and DFT finished it. No distortion of lower symmetry was looked for, except any that an order of spins or orbitals brings, so the crystal may be unstable against one.", "The values with spin–orbit coupling rest on a further run, with no atom moved. All the others leave it out. In our tests on four compounds of Pb, formation energies lay 0.12 eV per atom below measured enthalpies on average without the coupling, and 0.03 below with it.", "The hull is built from a list of measured and predicted phases of these elements, in the same method. Most of those were relaxed by a learned potential and then loosely by DFT, which in a few left the potential's cell as it was.", "Without spin–orbit coupling, which lowers free atoms of Tl, Pb, Bi and Po, the cohesive energy is too high.", "The formation energy leaves out zero-point energy, which matters with so much hydrogen.", "The formation energy is relative to fcc Pb, H₂ molecules and orthorhombic S₈.", "Our list of phases has no other structure of this formula, so none was compared.", "The gap in r²SCAN+rVV10 is typically 20 to 30% too narrow, by our tests.", "With spin–orbit coupling a gap in r²SCAN+rVV10 is usually too narrow, so it needn't be nearer the real one than the gap without."], "structure": {"cell": {"a": 8.437, "b": 4.171, "c": 8.358, "beta": 104.63}, "sites": [["Pb", "4e", 0.1813, 0.2508, 0.1711], ["H", "4e", 0.4611, 0.5484, 0.9907], ["S", "4e", 0.1442, 0.7489, 0.4118]], "relaxed_in": "r²SCAN+rVV10", "before_relaxation": {"source": "a calculated one from the Alexandria database", "space_group": "P2_1/c", "cell": {"a": 8.663, "b": 4.231, "c": 8.448, "beta": 98.93}, "sites": [["Pb", "4e", 0.1675, 0.2499, 0.1522], ["H", "4e", 0.4621, 0.5432, 0.9855], ["S", "4e", 0.147, 0.7493, 0.3984]]}}, "values": {"formation_energy_eV_per_atom": -0.385, "energy_above_hull_meV_per_atom": 63, "cohesive_energy_eV_per_atom": 3.22, "band_gap_eV": 2.07, "gap_is_direct": false, "least_direct_gap_eV": 2.1, "density_g_per_cm3": 5.61, "volume_Å3_per_atom": 23.72, "magnetic_order": "none", "formation_energy_with_spin_orbit_eV_per_atom": -0.315, "band_gap_with_spin_orbit_eV": 1.64, "least_direct_gap_with_spin_orbit_eV": 1.66, "dimensions_of_bonding": 2, "is_polar": false, "nearest_neighbours_Å": {"H–H": 0.75, "Pb–S": 2.66}, "neighbours": {"Pb": "5 S (1 at 2.66, 1 at 2.96 and 3 at 2.97 Å)", "H": "1 H at 0.75 Å", "S": "5 Pb (1 at 2.66, 1 at 2.96 and 3 at 2.97 Å)"}, "lowest_mixture_of_other_formulas": [{"formula": "PbS", "space_group": "Fm-3m", "share_of_atoms": 0.667, "formation_energy_eV_per_atom": -0.671, "structure_is_from": "the Materials Project"}, {"formula": "H2", "space_group": "I4/mmm", "share_of_atoms": 0.333, "formation_energy_eV_per_atom": -0.004, "structure_is_from": "the Materials Project"}], "energy_above_that_mixture_meV_per_atom": 63}, "notes_on_the_results": {"notes": ["Through its 5 S, Pb shares edges with 8 Pb, and corners with 4 Pb (Pb–S–Pb 168°).", "The strongest bonds, judged by their lengths, form layers and separate H₂ groups, and the shortest contact between those is H–S at 2.72 Å.", "No moments survive from a start with parallel spins.", "The band gap is indirect, from a point near k = (0.31, 0, −0.19) to a point near k = (0.43, 0.41, −0.01). The least direct gap lies at a point near k = (0.44, 0.41, 0). Here k is in the reciprocal axes of the conventional cell."]}, "run_times": {"relaxation_and_ground_state": ["The learned potential PET-MAD, first guess at the structure, which DFT may not use (12 atoms): 13 s on 4 vCPUs (Intel Xeon).", "r²SCAN+rVV10 single point, 2 runs (12 atoms): 8 s (24 k-points) and 12 s (36 k-points, spin-polarised) on 4 vCPUs (Intel Xeon).", "r²SCAN+rVV10 relaxation, 3 runs (12 atoms): from 6 s (36 k-points, 2 steps) to 9 s (36 k-points, 9 steps) on 16 vCPUs (Intel Xeon), summing to 21 s.", "r²SCAN+rVV10 single point with band energies, 4 runs (12 atoms, 36 k-points): from 7 s (bands at 65 k-points) to 12 s (bands at 71 k-points) on 16 vCPUs (Intel Xeon), summing to 38 s.", "r²SCAN+rVV10 single point with band energies (12 atoms, 36 k-points, bands at 30 k-points): 10 s on 4 vCPUs (Intel Xeon).", "r²SCAN+rVV10+SOC single point with band energies, 2 runs (12 atoms, 24 k-points): 9 s (bands at 17 k-points) and 11 s (with a search for the band edges over many further k-points) on 16 vCPUs (Intel Xeon).", "Together these used 24 vCPU-minutes."]}}